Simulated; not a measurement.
{"formula": "NbO2", "space_group": "P2_1/c", "property": "point defect", "of": {"defect": "C on O's site", "site": ["O", "4e", 0.1242, 0.7281, 0.404]}, "method": {"name": "r²SCAN supercell at one k-point, searched from several starting structures in PBEsol, corrected for its size, and set against HSE06's band edges", "program": "VASP 6.6.1, with our DFT code for the band edges and the permittivity, and pydefect 0.10.1 for the correction", "known_error": "Twenty-four acceptors' levels were 0.26 eV from measured ones on average, and mostly too deep; formation energies were 0.5 eV off for Schottky and Frenkel pairs, nearly all in halides, and a like calculation of neutral oxygen vacancies was 0.8 eV off."}, "notes": ["O₂ is taken as no richer than at 1000 K and 1 bar, and all else is at 0 K.", "Only the nearest neighbours are listed, so longer bonds may be left out."], "caution": "Some of these results are doubtful; see the notes after them.", "values": {"host_band_gap_eV": 1.18, "stable_charges": [0], "further_charges_may_be_stable": true, "transition_levels": [], "growth_for_these_energies": {"favours_the_defect": "most", "chemical_potentials_from_elements_at_0_K_eV": {"C": 0.0, "O": -3.55}, "in_equilibrium_with": ["elemental C", "solid Nb₆C₅ from the Materials Project"]}}, "structure": {"cell": {"a": 5.692, "b": 4.845, "c": 5.7, "beta": 116.53}, "sites": [["Nb", "4e", 0.2309, 0.0227, 0.2156], ["O", "4e", 0.1242, 0.7281, 0.404], ["O", "4e", 0.4045, 0.1997, 0.6083]], "relaxed_in": "r²SCAN", "starting_structure": "a calculated one from the Open Quantum Materials Database"}, "ground_state": {"method": "r²SCAN", "program": "our DFT code", "energy_above_hull_meV_per_atom": 0, "magnetic_order": "none"}, "notes_on_the_results": {"notes": ["Charges from 0 to −2 were calculated, in a supercell of 72 atoms whose images lie 9.7 Å apart. There, at one mean-value k-point, away from Γ, VASP relaxed eight defect structures with PBEsol, and then, with r²SCAN, the best at each charge that the defect held. A relaxation stops, often at its first step in the second functional, once it is predicted to gain under 4 meV more in the first or 8 meV in the second, and that gain is counted. One that runs out of steps may have up to 50 meV left. The size correction (after Kumagai and Oba) uses a static permittivity of 20 to 34 by axis. Of two sites it is on the one that is lowest at a charge of −2, by 0.40 eV in PBEsol. Its other charges were started only there, and on another site its levels may differ.", "Aligned by the mean electrostatic potential, HSE06's valence-band top lies 0.45 eV below r²SCAN's, and its conduction-band bottom 0.33 eV above r²SCAN's, whose gap is 0.40 eV with the supercell's settings. Unless it is said below, a deep level stays put while those edges move, so its depth changes by that edge's shift.", "At a charge of −2, it has 3 Nb at 1.96 to 2.05 Å, where O had 3 Nb at 2.01 to 2.08 Å. At a charge of 0, it has 3 Nb at 1.95 to 2.09 Å, where O had 3 Nb at 2.01 to 2.08 Å.", "The following capture's numbers are only for information, and aren't settled, since the energy of one of its two charges isn't. At a charge of −2 the defect can capture a hole from the valence-band top, which frees 0.87 eV. The atoms then move, by 1.9 amu^½ Å in mass-weighted distance, and give 0.25 eV to phonons, so the emission peaks at 0.62 eV. Of that relaxation, 0.07 eV is the correction for the cell's size, mostly for the ions' polarisation beyond it. The motion and its forces are only those within the cell. By the forces that set off that motion, the phonons' mean energy is 49 meV, and so the Huang–Rhys factor is 5.1. That makes the band 0.26 eV wide at half its height in the cold, and 0.30 eV at 300 K. The two states' parabolas cross 0.39 eV up, which is the classical barrier to capture without light. Any error in HSE06's gap passes into these energies. This capture is at the level (−1/−2), 0.87 eV above the valence-band top and 0.31 eV below the conduction-band bottom. That isn't among the levels above, since the state at a charge of −1 misses being stable by 0.04 eV where it comes nearest. In that state, with one unpaired electron and 60% of the atoms' spin on three Nb, it has 3 Nb at 1.95 to 2.05 Å, where O had 3 Nb at 2.01 to 2.08 Å.", "No run was made at a positive charge, since the search stops where PBEsol shows no level of the defect's own for more holes, so such a state isn't ruled out. Not every starting structure settled in the search for a distortion that traps a hole at a charge of −2, so a lower state at a charge of −1 may have been missed.", "At a charge of −2, but for the move of the conduction-band bottom to HSE06's, electrons are bound hardly more deeply than in the perfect crystal, if at all, and may lie on the host. So that charge isn't counted. Whether a charge more negative than 0 is stable isn't known, since that turns on an energy that this method can't give.", "These numbers aren't settled, and are only for information. With the Fermi level at the valence-band top, the formation energy came out at 3.31 eV at a charge of −1 and 4.18 eV at −2. Counted from the valence-band top, the runs put the level (0/−2) at 0.91 eV.", "Another form of this crystal is 1 meV per atom lower, so this one may be unstable to a distortion that this supercell can't hold.", "The remaining notes are on the crystal's structure and ground state.", "In r²SCAN, a gap as narrow as this crystal's is often half the real one, or less."]}, "run_times": {"this_property": ["Our DFT code, r²SCAN single point (12 atoms, 64 k-points): 7 s on 4 vCPUs (AMD EPYC).", "Our DFT code, HSE06 single point with band energies (12 atoms, 126 k-points, bands at 3 k-points): 90 s on 16 vCPUs (AMD EPYC).", "Our DFT code, r²SCAN single point with band energies (12 atoms, 126 k-points, bands at 4 k-points): 9 s on 4 vCPUs (AMD EPYC).", "Our DFT code, r²SCAN DFPT Γ-point phonons, permittivity and Born charges with their ground state (12 atoms, 160 k-points, further k-points of its own for the field's response): 63 s on 16 vCPUs (AMD EPYC).", "pydefect, finite-size charge corrections, 9 runs: 2 to 3 s each on 4 vCPUs, summing to 19 s.", "Its runs, timed or not, include those on the perfect crystal, and any on an element, but not those behind its hull of competing phases."]}}